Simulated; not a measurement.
{"formula": "HgInAsSe", "space_group": "R3m", "property": "surface energy and work function", "of": {"face": "(1 0 -1 1)", "terminations": ["Se, with In at 0.45 Å beneath it as cut", "Hg, with As at 0.44 Å beneath it as cut"]}, "method": {"name": "r²SCAN+rVV10 on a slab", "program": "dft", "known_error": "In our r²SCAN tests, work functions were 0.2 eV too low on average and up to 0.7 (37 faces of 16 crystals), and five elements' mean surface energies within 21% of measurement; compounds' are untested."}, "notes": ["The surface stress is rough: in our test on one face of a metal, it went from 0.8 to 1.9 N/m with the mesh and the thickness.", "The cut breaks 6.4 Hg–Se (2.71 Å) and 3.2 In–As (2.62 Å) bonds per nm², for the two new faces together.", "The slab's two sides differ, so its energy and stress are their means, and any pair of numbers is in the order of the terminations.", "The slab is bare and stoichiometric. A learned potential (PET-OMat) chose its cut and starting positions, from which r²SCAN+rVV10 relaxed it, with its middle held. A reconstruction may have been missed, and no other thickness was tried.", "The values leave out spin–orbit coupling."], "caution": "The crystal's structure or ground state is in some doubt; see the notes after the results.", "values": {"mean_surface_energy_J_per_m2": 0.59, "work_function_eV": [5.25, 4.62], "mean_tensile_surface_stress_averaged_over_directions_N_per_m": 0.1, "outer_atoms_move_out_from_slab_middle_A": [{"Se": 0.24}, {"Hg": -0.94}]}, "structure": {"cell": {"a": 4.311, "c": 21.274}, "sites": [["Hg", "3a", 0, 0, 0], ["In", "3a", 0, 0, 0.4926], ["As", "3a", 0, 0, 0.1207], ["Se", "3a", 0, 0, 0.6159]], "relaxed_in": "r²SCAN+rVV10", "starting_structure": "a calculated one, made by putting other elements into a structure from the Materials Project or the Crystallography Open Database and relaxing it with the learned potential PET-OMat", "slab": {"atoms": 16, "thickness_A": 14.7, "surface_cell": {"a": 4.31, "b": 7.52, "gamma": 106.7}}}, "ground_state": {"method": "r²SCAN+rVV10", "program": "dft", "energy_above_hull_meV_per_atom": 24, "magnetic_order": "none"}, "notes_on_the_results": {"notes": ["Another cut of this face gives 0.7 J/m², as the mean of its two sides.", "The remaining notes are on the crystal's structure and ground state.", "The ground state's bands, in r²SCAN+rVV10, touch or overlap only slightly, and that functional can close a real gap."]}, "run_times": {"this_property": ["The learned potential PET-OMat, first guess at the structure, which DFT may not use (4 atoms): 7 s on 4 vCPUs (AMD EPYC).", "The learned potential PET-OMat, screening and relaxations of candidate slabs, 3 runs (at most 112 atoms): from 46 s (1 face) to 3.4 min (12 faces) on 16 vCPUs (AMD EPYC), summing to 5.0 min.", "r²SCAN+rVV10 relaxation in a fixed cell, 5 runs (cell with vacuum): from 40 s (16 atoms, 45 k-points, 5 steps) to 3.5 min (32 atoms, 25 k-points, 11 steps) on 16 vCPUs (AMD EPYC), summing to 8.2 min.", "r²SCAN+rVV10 single point, 7 runs: from 43 s (16 atoms, 104 k-points, cell with vacuum) to 2.0 min (32 atoms, 56 k-points, cell with vacuum) on 16 vCPUs (AMD EPYC), summing to 7.5 min.", "r²SCAN+rVV10 single point, 2 runs (4 atoms): 66 s (1,872 k-points) and 4.0 min (1,984 k-points) on 4 vCPUs (AMD EPYC).", "r²SCAN+rVV10 single point with band energies, 2 runs (bands at 20 k-points, cell with vacuum): 1.7 min (28 atoms, 64 k-points) and 2.8 min (32 atoms, 56 k-points) on 16 vCPUs (AMD EPYC).", "Together these used 7.1 vCPU-hours.", "These runs were for 5 cuts of its faces together."]}}